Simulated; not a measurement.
{"formula": "BiTiS2", "space_group": "R-3m", "property": "orbital make-up of the electronic states", "method": {"name": "r²SCAN, with Löwdin's projections of the states", "program": "our DFT code", "known_error": "In our tests on 61 crystals, our DFT code and VASP agreed within 0.05 eV on a centre and 1 point on a share nine times in ten, but another choice of orbitals often changes a share by 10 to 60% of itself, and typically moves a centre by 0.1 eV, or by 0.3 for an early metal's d and 0.7 for a metal's p."}, "notes": ["Our DFT code projects the states on free atoms' orbitals, made orthogonal by Löwdin's method, and our own script averages over energy, so counts and shares are approximate.", "A shell's centre is the mean energy of the middle 80% of its filled states, over all its element's atoms, and its marks are the means around their 10% and 90% points. Its count includes its share of the bonds, so a formally empty shell has one too.", "Energies are from the Fermi level, and states are counted down to −17 eV. A shell may have gaps between its marks, so its centre is a mean and needn't be a level. Weight in a distant band can pull a mark far out, and the centre too.", "Densities of states are of both spins, and are converged to about 5%, except beside narrow peaks and in dips. Those at the Fermi level are averaged over about 0.1 eV, so beside a steep edge they take in its tail.", "The rest of the states lies in shells that aren't named, such as most elements' outer s, or in no orbital, as between the atoms. Most metals' empty p shells aren't projected on, so their neighbours' counts and shares take in part of that weight.", "These states are calculated without spin–orbit coupling, which would split Bi 6p."], "values": {"filled_shells": {"Bi 6s": {"electrons_per_atom": 1.9, "centre_eV": -11.0, "lower_mark_eV": -13.2, "upper_mark_eV": -6.2}, "Bi 6p": {"electrons_per_atom": 2.8, "centre_eV": -3.2, "lower_mark_eV": null, "upper_mark_eV": -0.5}, "Ti 3d": {"electrons_per_atom": 2.8, "centre_eV": -3.21, "lower_mark_eV": null, "upper_mark_eV": -0.2}, "S 3p": {"electrons_per_atom": 4.6, "centre_eV": -4.03, "lower_mark_eV": -5.8, "upper_mark_eV": -2.3}}, "states_at_the_fermi_level_per_eV_per_atom": 0.55, "mean_states_per_eV_per_atom_in_ranges_from_the_fermi_level": {"−1.5 to 0 eV": 0.29, "−0.3 to 0 eV": 0.57, "0 to 0.3 eV": 0.51, "0 to 1.5 eV": 0.85}, "shares_at_the_fermi_level_percent": {"Ti 3d": 60, "Bi 6p": 24, "S 3p": 10, "Bi 6s": 1, "the rest": 5}, "states_at_the_fermi_level_per_eV_per_atom_of_its_element": {"Bi 6s": 0.029, "Bi 6p": 0.52, "Ti 3d": 1.31, "S 3p": 0.11}}, "structure": {"cell": {"a": 3.444, "c": 25.653}, "sites": [["Bi", "3a", 0, 0, 0], ["Ti", "3b", 0, 0, 0.5], ["S", "6c", 0, 0, 0.1112]], "relaxed_in": "r²SCAN", "starting_structure": "a calculated one from the Alexandria database"}, "ground_state": {"method": "r²SCAN", "program": "our DFT code", "energy_above_hull_meV_per_atom": 35, "magnetic_order": "none"}, "notes_on_the_results": {"notes": ["Part of Bi 6p lies far down, among the s bands, which pull its lower mark down to −8.6 eV, so that isn't given as a value.", "Part of Ti 3d lies far down, among the s bands, which pull its lower mark down to −8.1 eV, so that isn't given as a value.", "Within 1.5 eV of the Fermi level the density of states, per eV and atom and averaged over about 0.1 eV, is highest (1.28) at +1.20 eV. Within 1.5 eV of the Fermi level it is lowest (0.12) at −1.00 eV."]}, "run_times": {"this_property": ["Our DFT code, r²SCAN single point with density of states (4 atoms, 12×12×12 k-mesh, 22×22×22 k-mesh for the density of states): 17 s on 16 vCPUs (AMD EPYC)."]}}